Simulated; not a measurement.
{"formula": "Ba10NiTi8NbO30", "space_group": "I4/mmm", "property": "relaxed structure and formation energy", "method": {"name": "r²SCAN+U (U = 2.4 eV on Ni and 1.4 eV on Ti)", "program": "dft", "known_error": "On oxides and halides with a U in our tests, it missed measured formation enthalpies by 0.03 eV per atom and volumes by 1% on average. Its competing phases and elements may have used any of our builds. Put on one zero, their energies agreed within 0.13 meV per atom in nine of ten, but about one magnetic run in fifty ended in another state."}, "notes": ["A learned potential took the relaxation's first steps, and DFT finished it. No distortion of lower symmetry was looked for, except any that an order of spins or orbitals brings, so the crystal may be unstable against one.", "The hull is built from a list of measured and predicted phases of these elements, in the same method. Most of those were relaxed by a learned potential and then loosely by DFT, which in a few left the potential's cell as it was.", "The energies of the metals with a U, and of O₂, F₂ and Cl₂, each have a shift that is fitted to measured formation enthalpies.", "The states at the Fermi level are averaged over about 0.1 eV.", "A label such as Ba1 counts that element's sites, in the structure's order.", "Our list of phases has no other structure of this formula, so none was compared.", "The relaxed crystal is itself among the listed phases, one from the Materials Project.", "r²SCAN+U can choose the wrong magnetic order, or give one to a crystal that really has none."], "caution": "Some of these results are doubtful; see the notes after them.", "structure": {"cell": {"a": 5.64, "c": 40.75}, "sites": [["Ba", "4d", 0, 0.5, 0.25], ["Ba", "8g", 0, 0.5, 0.0503], ["Ba", "8g", 0, 0.5, 0.1502], ["Ni", "2a", 0, 0, 0], ["Ti", "4e", 0, 0, 0.0977], ["Ti", "4e", 0, 0, 0.1976], ["Ti", "4e", 0, 0, 0.2975], ["Ti", "4e", 0, 0, 0.3973], ["Nb", "2b", 0, 0, 0.5], ["O", "4e", 0, 0, 0.0529], ["O", "4e", 0, 0, 0.1522], ["O", "4e", 0, 0, 0.2517], ["O", "4e", 0, 0, 0.3512], ["O", "4e", 0, 0, 0.4506], ["O", "8h", 0.2506, 0.2506, 0], ["O", "16m", 0.2503, 0.2503, 0.1006], ["O", "16m", 0.25, 0.25, 0.2002]], "relaxed_in": "r²SCAN+U (U = 2.4 eV on Ni and 1.4 eV on Ti)", "before_relaxation": {"source": "a calculated one from the Materials Project", "space_group": "I4/mmm", "cell": {"a": 5.702, "c": 41.498}, "sites": [["Ba", "4d", 0, 0.5, 0.25], ["Ba", "8g", 0, 0.5, 0.0502], ["Ba", "8g", 0, 0.5, 0.1503], ["Ni", "2a", 0, 0, 0], ["Ti", "4e", 0, 0, 0.0974], ["Ti", "4e", 0, 0, 0.1971], ["Ti", "4e", 0, 0, 0.2969], ["Ti", "4e", 0, 0, 0.397], ["Nb", "2b", 0, 0, 0.5], ["O", "4e", 0, 0, 0.0537], ["O", "4e", 0, 0, 0.1529], ["O", "4e", 0, 0, 0.2523], ["O", "4e", 0, 0, 0.3516], ["O", "4e", 0, 0, 0.4499], ["O", "8h", 0.251, 0.251, 0], ["O", "16m", 0.2495, 0.2495, 0.101], ["O", "16m", 0.2498, 0.2498, 0.2004]]}}, "values": {"formation_energy_eV_per_atom": -3.265, "energy_above_hull_meV_per_atom": 15, "band_gap_eV": 0.0, "states_at_fermi_level_per_eV_per_atom": 0.11, "unenhanced_sommerfeld_coefficient_mJ_per_K2_per_mol_of_atoms": 0.26, "density_g_per_cm3": 6.12, "volume_Å3_per_atom": 12.96, "magnetic_order": "ferromagnetic", "kind_of_order_is_decided_in_this_method": false, "net_moment_μB_per_formula_unit": 1.16, "dimensions_of_bonding": 3, "is_polar": false, "nearest_neighbours_Å": {"Ti–O": 1.82, "Nb–O": 1.99, "Ni–O": 2.0, "Ba–O": 2.82}, "neighbours": {"Ba1, Ba2 and Ba3": "12 O at 2.82 to 2.86 Å [BaO₁₂ cuboctahedron]", "Ni": "6 O (4 at 2.00 and 2 at 2.16 Å) [NiO₆ octahedron]", "Ti1, Ti2, Ti3 and Ti4": "6 O at 1.82 to 2.22 Å [TiO₆ octahedron, uneven bonds, angles 87 to 93°]", "Nb": "6 O (4 at 1.99 and 2 at 2.01 Å) [NbO₆ octahedron]", "O1": "1 Ti at 1.82 Å, 1 Ni at 2.16 Å (Ti–O–Ni 180°) and 4 Ba at 2.82 Å", "O2, O3 and O4": "2 Ti (1 at 1.85 to 1.88 and 1 at 2.19 to 2.22 Å) (180° apart) and 4 Ba at 2.82 Å", "O5": "1 Nb at 2.01 Å, 1 Ti at 2.17 Å (Nb–O–Ti 180°) and 4 Ba at 2.82 Å", "O6": "1 Nb at 1.99 Å, 1 Ni at 2.00 Å (Nb–O–Ni 180°) and 4 Ba at 2.86 Å", "O7 and O8": "2 Ti at 1.99 to 2.00 Å (179 to 180° apart) and 4 Ba at 2.84 to 2.86 Å"}, "shortest_distances_of_other_pairs_Å": {"Ba–Ti": 3.42, "Ba–Ni": 3.49, "Ba–Nb": 3.49, "Ni–Ti": 3.98, "Ba–Ba": 3.99, "Ni–Nb": 3.99, "Ti–Ti": 3.99}, "lowest_mixture_of_other_formulas": [{"formula": "BaTiO3", "space_group": "R3m", "share_of_atoms": 0.8, "formation_energy_eV_per_atom": -3.412, "structure_is_from": "the Materials Project"}, {"formula": "Ba3NiNb2O9", "space_group": "P-3m1", "share_of_atoms": 0.15, "formation_energy_eV_per_atom": -3.052, "structure_is_from": "the Materials Project"}, {"formula": "BaNiO3", "space_group": "P6_3/mmc", "share_of_atoms": 0.05, "formation_energy_eV_per_atom": -1.875, "structure_is_from": "the Materials Project"}], "energy_above_that_mixture_meV_per_atom": 15}, "notes_on_the_results": {"notes": ["Through their 12 O, Ba1 and Ba3 each share faces with 6 Ba and 8 Ti, and corners with 12 Ba. Through its 12 O, Ba2 shares faces with 6 Ba, 2 Ni, 4 Ti and 2 Nb, and corners with 12 Ba. Through its 6 O, Ni shares faces with 8 Ba, and corners with 2 Ti and 4 Nb. Through its 6 O, Ti1 shares faces with 8 Ba, and corners with 1 Ni and 5 Ti (Ti–O–Ti 179 to 180°). Through their 6 O, Ti2 and Ti3 each share faces with 8 Ba, and corners with 6 Ti (Ti–O–Ti 180°). Through its 6 O, Ti4 shares faces with 8 Ba, and corners with 5 Ti (Ti–O–Ti 179 to 180°) and 1 Nb. Through its 6 O, Nb shares faces with 8 Ba, and corners with 4 Ni and 2 Ti.", "The formation energy is relative to bcc Ba, Ni's fitted energy, Ti's fitted energy, bcc Nb and O₂'s fitted energy.", "The magnetic order is undecided, since the lowest states are too close to rank with confidence.", "Occupations of the d shells' natural orbitals, out of 1 for each spin, with U = 2.4 eV on Ni and 1.4 eV on Ti: Ni, majority 1.00 × 3, 0.98, 0.82 and minority 0.99 × 3, 0.22, 0.16; Ti1, majority 0.30, 0.28, 0.19 × 2, 0.17 and minority 0.28 × 2, 0.19 × 2, 0.17; Ti2, 0.29, 0.28, 0.19 × 2, 0.18 in both spins; Ti3, 0.29, 0.28, 0.19 × 2, 0.18 in both spins. Other sites are left out.", "The electrons with a U may settle in several states, and this is the lowest that a search found in this cell.", "Its Fermi level lies about 0.7 eV below a gap of about 1.7 eV, with 1 hole between them for every 50 atoms.", "The crystal comes out as a metal with its U, which suits insulators: a U favours moments, and an order of charges or orbitals that would open a gap can be missed."]}, "run_times": {"relaxation_and_ground_state": ["The learned potential PET-OMat, first guess at the structure, which DFT may not use (50 atoms): 14 s on 4 vCPUs (AMD EPYC).", "r²SCAN+U single point, 16 runs: from 9 s (50 atoms, 49 k-points, light settings) to 3.0 min (100 atoms, 100 k-points, spin-polarised) on 16 vCPUs (AMD EPYC), summing to 14 min.", "r²SCAN+U search for the lowest filling of the orbitals, 2 runs (50 atoms, 9 k-points, spin-polarised, light settings): 83 s to 2.3 min each on 4 vCPUs (AMD EPYC).", "r²SCAN+U relaxation, 3 runs (50 atoms, spin-polarised): from 94 s (80 k-points, 7 steps) to 2.2 min (140 k-points, 2 steps) on 16 vCPUs (AMD EPYC), summing to 5.5 min.", "r²SCAN+U single point with band energies, 2 runs (50 atoms, 140 k-points, spin-polarised): 90 s (bands at 4 k-points) and 2.8 min (bands at 89 k-points) on 16 vCPUs (AMD EPYC).", "Together these used 6.7 vCPU-hours."]}}